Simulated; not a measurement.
{"formula": "Ba2GeAs2", "space_group": "P2_1/c", "property": "self-trapping of a carrier as a small polaron", "of": {"carrier": "electron"}, "method": {"name": "r²SCAN+rVV10 supercell at one k-point, searched from several distortions in PBEsol, with the carrier's self-interaction avoided by taking its energy from an orbital of the distorted, neutral cell and its forces from a run with a twentieth of it, and corrected for the cell's size", "program": "VASP 6.6.1, with our DFT code for the permittivities, and pydefect 0.10.1 for the correction", "known_error": "In 34 cases in oxides and halides, of which only three were free holes, it agreed with measurement on whether a carrier traps itself."}, "notes": ["A starting distortion around a single atom was calculated for Ge and Ba, and for no other element.", "Only a few of the crystal's bonds and sites were distorted, so a trap elsewhere isn't ruled out."], "caution": "The crystal's structure or ground state is in some doubt; see the notes after the results.", "values": {"trapping_energy_eV": 0.0}, "structure": {"cell": {"a": 8.743, "b": 9.69, "c": 7.662, "beta": 106.04}, "sites": [["Ba", "4e", 0.0034, 0.1418, 0.2577], ["Ba", "4e", 0.4824, 0.6625, 0.1022], ["Ge", "4e", 0.3604, 0.0318, 0.9756], ["As", "4e", 0.2363, 0.6003, 0.6637], ["As", "4e", 0.2436, 0.099, 0.6671]], "relaxed_in": "r²SCAN+rVV10", "starting_structure": "a calculated one from the Materials Project"}, "ground_state": {"method": "r²SCAN+rVV10", "program": "our DFT code", "energy_above_hull_meV_per_atom": 0, "magnetic_order": "none"}, "notes_on_the_results": {"notes": ["The supercell has 60 atoms, and its images lie 9.7 Å apart. In that cell, at one mean-value k-point, away from Γ, VASP relaxed four starting distortions with PBEsol, in which none bound the electron, and then the likeliest of them with r²SCAN+rVV10. In r²SCAN+rVV10, at that k-point, the undistorted cell's lowest empty orbital is 38% on Ge, 37% on As and 25% on Ba, counting only what lies within spheres about the atoms, which would miss much of it if it is s-like.", "No self-trapped electron was found. Held on and around one Ge (one with 2 As and 1 Ge neighbours), it costs 0.14 eV more than a free electron at the conduction-band bottom, and is on the verge of spreading out. So the trapping energy is given as 0. A large polaron, wider than the cell, isn't ruled out.", "The remaining notes are on the crystal's structure and ground state.", "At its size, the gap in r²SCAN+rVV10 is typically 20 to 40% too narrow, by our tests, and can be under half the real one."]}, "run_times": {"this_property": ["Our DFT code, r²SCAN single point (20 atoms, 16 k-points): 16 s on 4 vCPUs (AMD EPYC).", "Our DFT code, r²SCAN single point (20 atoms, 72 k-points): 14 s on 16 vCPUs (AMD EPYC).", "Our DFT code, r²SCAN single point with band energies, 3 runs (20 atoms, 40 k-points): from 13 s (bands at 29 k-points) to 34 s (bands at 99 k-points) on 16 vCPUs (AMD EPYC), summing to 62 s.", "Our DFT code, r²SCAN DFPT Γ-point phonons, permittivity and Born charges with their ground state (20 atoms, 40 k-points, further k-points of its own for the field's response): 3.9 min on 16 vCPUs (AMD EPYC).", "pydefect, finite-size charge corrections: 4 s on 4 vCPUs (AMD EPYC)."]}}